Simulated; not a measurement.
{"formula": "CsNa3Li12Ge4O16", "space_group": "I4/m", "property": "lattice thermal conductivity", "of": {"temperature_K": 600}, "method": {"name": "the phonons' Boltzmann equation with three-phonon, four-phonon and isotope scattering, and wave-like tunnelling between branches, on forces from r²SCAN", "program": "The DFT code, phono3py 4.13 and FourPhonon 1.3, with our own scripts for the force constants", "known_error": "In our tests near 300 K, some in PBEsol, crystals that were too anharmonic for this method or had imaginary modes came out at 0.3 to 4 times the measured value."}, "notes": ["The crystal is taken as perfectly ordered, and any mixing of its elements on one kind of site, as in a solid solution, would usually lower the conductivity, and greatly if their masses differ widely.", "An element's sites are numbered in the order in which the structure lists them.", "Wavevectors q are in the reciprocal axes of the conventional cell. After ≡ comes the shortest equivalent one.", "The remaining notes are on the crystal's structure and ground state.", "The gap in r²SCAN is typically 20 to 30% too narrow, by our tests."], "caution": "Some of these results are doubtful; see the notes after them.", "structure": {"cell": {"a": 11.141, "c": 6.472}, "sites": [["Cs", "2a", 0, 0, 0], ["Na", "2b", 0, 0, 0.5], ["Na", "4d", 0, 0.5, 0.25], ["Li", "8h", 0.0787, 0.284, 0], ["Li", "16i", 0.1013, 0.7662, 0.2547], ["Ge", "8h", 0.2184, 0.5812, 0], ["O", "8h", 0.096, 0.6798, 0], ["O", "8h", 0.1617, 0.4321, 0], ["O", "16i", 0.0894, 0.1938, 0.2748]], "relaxed_in": "r²SCAN", "starting_structure": "a calculated one from the Materials Project"}, "values": {"conductivity_W_per_m_K": null}, "ground_state": {"method": "r²SCAN", "program": "dft", "energy_above_hull_meV_per_atom": 1, "magnetic_order": "none"}, "notes_on_the_results": {"notes": ["The conductivity isn't settled, since at 600 K the calculated widths of its phonons are on average 13.6% of their frequencies, and we trust this perturbation theory only up to 8%. Without four-phonon scattering, whose calculated rates are unsure once they are so high, the mean width would be 7.7%. The fitted force constants give no imaginary phonon.", "The solution itself came to 1.12 W/(m K), as a mean over directions. That and the figures below may be far off, and count as no values. In our tests, crystals that were too anharmonic mostly came out at 0.4 to 0.9 times their measured conductivities, but CuI at 4 times. The force constants were fitted to the forces in 40 randomly displaced supercells, with Born charges found by perturbation theory with r²SCAN.", "By direction, the solution came to 0.97 W/(m K) in the plane of a and b, and 1.41 along c.", "The heat capacity is 3.42 MJ/(m³ K). In displacements as large as classical thermal motion's, the cubic forces are 26% of the harmonic ones. The strongest bonds set that figure, which says little of a loosely held atom. Over all the modes, most of which carry little heat, the phonons' widths are on average 13.6% of their frequencies, and would be 7.7% without four-phonon scattering. Four-phonon collisions make 30% of the scattering of those that carry the heat.", "Half of the heat is carried by phonons below 48 cm⁻¹, and nine tenths below 339, in a spectrum that reaches 829 and whose widest gap runs from 600 to 711. Half is carried by free paths of over 4.2 nm, in modes that hold 0.30% of the heat capacity. Half is carried by phonons that are faster than 2.8 km/s, and half by those that live longer than 1.6 ps. These medians follow whichever modes still carry the heat, so more scattering can raise them.", "By frequency, in steps of 50 cm⁻¹ from zero, the shares of the heat are 52, 20, 8, 4, 3, 1, 3, 4 and 2%, with 4% above 450. By branch, counted from the lowest at each wavevector, the first 6 carry 26, 28, 11, 2, 2 and 1%, and the other 102 together 30%.", "These are the 8 modes with the largest shares of the heat on this mesh of 126 wavevectors, each with its number of equivalent wavevectors, its frequency, speed and lifetime, and their joint share: branch 2 at q = (1/3, 0, 1/7), ×8, 43 cm⁻¹, 3.2 km/s, 4.3 ps, 13.5%; branch 3 at q = (0, 0, 1/7), ×2, 44 cm⁻¹, 5.8 km/s, 4.9 ps, 10.0%; branch 1 at q = (1/3, 0, 1/7), ×8, 38 cm⁻¹, 3.0 km/s, 2.3 ps, 6.2%; branch 1 at q = (0, 0, 1/7), ×2, 25 cm⁻¹, 3.3 km/s, 8.8 ps, 6.1%; branch 2 at q = (0, 0, 1/7), ×2, 25 cm⁻¹, 3.3 km/s, 8.8 ps, 6.1%; branch 1 at q = (1/3, 0, 0), ×4, 32 cm⁻¹, 2.9 km/s, 2.6 ps, 4.5%; branch 2 at q = (1/3, 1/3, 1/7), ×8, 50 cm⁻¹, 2.7 km/s, 1.7 ps, 3.2%; branch 1 at q = (1/3, 0, 2/7), ×8, 53 cm⁻¹, 2.6 km/s, 1.5 ps, 2.3%. The modes nearest Γ also stand for the longer waves that the mesh misses, so their shares, and those of the lowest frequencies, depend on the mesh. The four-phonon rates are sampled at random, so the lifetime and share of a mode that is scattered mostly that way can be far off.", "It would be 28% higher without four-phonon scattering, the same with one isotope of each element, and the same by relaxation times. Tunnelling between modes gives 69% of it, or 0.77 W/(m K), which is left out of the shares of the heat above. Our own correction for the longest sound waves, which phono3py's mesh samples poorly, gives 5% of the conductivity. In grains of 100 nm, whose walls scatter every phonon, it is 1.09 W/(m K), or 97% as much. That includes 0.77 W/(m K) of tunnelling, which was calculated again with the walls' scattering added to the modes' widths. Of the heat in those grains, tunnelling aside, half is carried below 50 cm⁻¹ and nine tenths below 355, and the lowest three branches carry 62%. With tunnelling, the conductivity within such a grain is 0.96 W/(m K) along a, 0.96 along b and 1.33 along c. Tunnelling isn't calculated again for the mean values without four-phonon scattering and with one isotope of each element, but is held at 0.77 W/(m K).", "By the fitted force constants, the lowest optical mode at Γ is 59 cm⁻¹, moving the atoms mostly along c, with 45% of its kinetic energy on Cs, 37% on Na (34% on Na1) and 11% on O; and the lowest mode of the waves that double the cell, at the zone-boundary point q = (0, 0, 1) ≡ (1, 0, 0), is 47 cm⁻¹, moving the atoms mostly along c, with 62% of its kinetic energy on Cs and 30% on Na (30% on Na1). A mode can be low because its atoms are heavy, so these shares needn't show which atom is held most loosely.", "At 600 K its phonons are strongly damped. Heat then also shifts their frequencies, which is left out, and can change the value by a third or more.", "A separate calculation of its harmonic spectrum, by frozen waves, found no imaginary mode at its own wavevectors."]}, "run_times": {"this_property": ["Drawing of randomly displaced supercells: 5 s on 4 vCPUs (Intel Xeon).", "r²SCAN single point, 44 runs: from 9 s (144 atoms, 2 k-points) to 30 s (144 atoms, 2×2×2 k-mesh) on 16 vCPUs, summing to 12 min.", "r²SCAN DFPT permittivity and Born charges with their ground state (36 atoms, 24 k-points, further k-points of its own for the field's response): 18 s on 16 vCPUs (AMD EPYC).", "phono3py and FourPhonon, phonon Boltzmann transport with three-phonon scattering and randomly sampled four-phonon processes, after a fit of force constants to given forces (36 atoms, 126 three-phonon q-points): 6.0 min on 16 vCPUs (AMD EPYC).", "Together these used 4.8 vCPU-hours."]}}